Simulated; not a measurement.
{"formula": "Sr2Au2Ge", "space_group": "C2/m", "property": "Mössbauer parameters", "of": {"nucleus": "197Au"}, "method": {"name": "r²SCAN", "program": "dft", "known_error": "Those of linear gold(I) were 11 to 38% too small, and those of square-planar gold(III) up to 1.9 mm/s off, most of all where the measured one is near zero."}, "notes": ["Spin–orbit coupling is left out, which can move the gradients at and beside Au. In our tests it moved some heavy elements' by next to nothing, and Bi's in Bi₂Se₃ by over half.", "The line was fitted to shifts from −1.47 to +2.45 mm/s, so one outside that range may be further off."], "structure": {"cell": {"a": 11.586, "b": 4.428, "c": 11.834, "beta": 115.45}, "sites": [["Sr", "4i", 0.0968, 0, 0.3977], ["Sr", "4i", 0.3043, 0, 0.8661], ["Au", "4i", 0.0377, 0, 0.9043], ["Au", "4i", 0.3744, 0, 0.3817], ["Ge", "4i", 0.4325, 0, 0.1841]], "relaxed_in": "r²SCAN", "starting_structure": "a calculated one from the Alexandria database"}, "values": {"sites": {"Au1": {"isomer_shift_mm_per_s": null, "quadrupole_splitting_mm_per_s": 3.99, "Vzz_1e21_V_per_m2": 36.0, "asymmetry": 0.52, "Vzz_axis": "at 89° to its shortest bond (to Ge)"}, "Au2": {"isomer_shift_mm_per_s": null, "quadrupole_splitting_mm_per_s": -3.48, "Vzz_1e21_V_per_m2": -30.4, "asymmetry": 0.7, "Vzz_axis": "towards a neighbouring Ge"}}}, "ground_state": {"method": "r²SCAN", "program": "dft", "energy_above_hull_meV_per_atom": 41, "magnetic_order": "none"}, "notes_on_the_results": {"notes": ["The parameters are for atoms at rest. Velocities are for the γ ray of 77.3 keV. The splitting has the sign of eQVzz, for the ground level's tabulated quadrupole moment Q of +547 mb (Stone, IAEA, INDC(NDS)-0833, 2021). A site's number counts its element's sites in the structure's order.", "At Au1 the isomer shift comes out as +4.93 mm/s.", "At Au2 the isomer shift comes out as +6.10 mm/s.", "By Löwdin's projections in the DFT code, Au1's d orbitals hold 9.62 electrons, and dxy + dx²−y² − (dxz + dyz)/2 − dz² is −0.07, with z along the axis of Vzz; Au2's d orbitals hold 9.70 electrons, and dxy + dx²−y² − (dxz + dyz)/2 − dz² is +0.04, with z along the axis of Vzz. These counts move charge from anions to cations, so they compare only between sites with like neighbours, and to about 0.03 electron. A positive imbalance makes Vzz more positive, but uneven p orbitals, which aren't counted, often outweigh it.", "The isomer shift is against a source in Pt, from the density at the nucleus by a straight line that is fitted to the measured shifts of 12 sites. It misses those by nearly a fifth of their range, so the shift isn't given as a value."]}, "run_times": {"this_property": ["r²SCAN single point with electric field gradients (10 atoms, 1,680 k-points): 80 s on 16 vCPUs (Intel Xeon).", "r²SCAN single point with electric field gradients on a coarser k-mesh as a check (10 atoms, 800 k-points): 86 s on 4 vCPUs (Intel Xeon).", "r²SCAN single point (10 atoms, 400 k-points): 24 s on 16 vCPUs (AMD EPYC).", "Together these used 33 vCPU-minutes."]}}